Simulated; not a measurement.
{"formula": "Ba4Au3Ge20", "space_group": "Pm-3n", "property": "Bader charges", "method": {"name": "r²SCAN, with Bader's analysis of the density", "program": "our DFT code", "known_error": "In our tests on over 100 crystals, our DFT code's and VASP's mean charges of an element differed by 0.01 e in the median, and by about 0.3 e at most, in perchlorates, where our DFT code's match a calculation with all the electrons."}, "notes": ["Sites are numbered by element in the order of the structure's list, and are given only where an element's atoms differ by 0.05 e or more.", "A Bader charge is not an oxidation state: in a salt it's usually smaller, and in an alloy it also counts how the atoms share the space.", "Our own script averages the atoms' charges, and gives any maximum of the density on a bond between two like atoms of a non-metal or metalloid to those atoms.", "Electrons between the atoms, as in an electride, count as an atom's unless the density has a maximum there.", "The values leave out spin–orbit coupling."], "values": {"mean_charges_e": {"Ba": 1.4, "Au": -0.8, "Ge": -0.16}, "charges_of_unlike_sites_e": {"Ba1": 1.27, "Ba2": 1.44, "Ge1": -0.19, "Ge2": -0.14}, "mean_basin_volumes_Å3": {"Ba": 27.9, "Au": 27.7, "Ge": 22.1}}, "structure": {"cell": {"a": 10.838}, "sites": [["Ba", "2a", 0, 0, 0], ["Ba", "6c", 0.25, 0, 0.5], ["Au", "6d", 0.25, 0.5, 0], ["Ge", "16i", 0.1832, 0.1832, 0.1832], ["Ge", "24k", 0, 0.117, 0.3084]], "relaxed_in": "r²SCAN", "starting_structure": "a calculated one from the Materials Project"}, "ground_state": {"method": "r²SCAN", "program": "our DFT code", "energy_above_hull_meV_per_atom": 0, "magnetic_order": "none"}, "notes_on_the_results": {"notes": ["The remaining notes are on the crystal's structure and ground state.", "The ground state's Fermi level lies about 0.1 eV below a gap of about 0.5 eV, with 2 holes between them for every 54 atoms."]}, "run_times": {"this_property": ["Our DFT code, r²SCAN single point with Bader charges (54 atoms, 5×5×5 k-mesh): 2.5 min on 16 vCPUs (Intel Xeon)."]}}